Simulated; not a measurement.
{"formula": "YPt4Zn8", "space_group": "I4/mmm", "property": "plasma frequency and Fermi velocity", "method": {"name": "r²SCAN", "program": "The DFT code and BoltzTraP2 26.3.1", "known_error": "In our tests on 28 metals, its plasma frequencies missed the measured ones by 13% in the median and were mostly too high, most of all in the magnets Fe and FeSn, at 1.7 and 2.6 times the measured."}, "notes": ["BoltzTraP2 interpolated the bands from 1765 irreducible k-points. The sums over the Fermi surface are at 300 K, without spin–orbit coupling. The plasma frequency is Drude's, unscreened. All electrons are taken to have one mean free path λ, which isn't calculated. Correlations that make electrons heavier are left out."], "values": {"plasma_frequency_eV": 5.35, "rms_fermi_velocity_1e5_m_per_s": 6.88, "resistivity_times_mean_free_path_1e-16_ohm_m2": 12.4, "lowest_plasma_frequency_eV": 4.37, "highest_plasma_frequency_eV": 5.77, "resistivity_times_mean_free_path_along_best_axis_1e-16_ohm_m2": 11.0, "resistivity_times_mean_free_path_along_worst_axis_1e-16_ohm_m2": 16.4}, "structure": {"cell": {"a": 8.673, "c": 5.453}, "sites": [["Y", "2a", 0, 0, 0], ["Pt", "8f", 0.25, 0.25, 0.25], ["Zn", "8i", 0.3484, 0, 0], ["Zn", "8j", 0.2833, 0.5, 0]], "relaxed_in": "r²SCAN", "starting_structure": "a calculated one from the Alexandria database"}, "ground_state": {"method": "r²SCAN", "program": "dft", "energy_above_hull_meV_per_atom": 52, "magnetic_order": "none"}, "notes_on_the_results": {"notes": ["The plasma frequency is 5.77 eV in the ab plane and 4.37 along c, with a root mean square of 5.35. On their own k-mesh, these sums have 0.36 states per eV and atom at the Fermi level.", "The resistivity times λ is 11.0 × 10⁻¹⁶ Ω m² in the ab plane and 16.4 along c, with a harmonic mean of 12.4."]}, "run_times": {"this_property": ["r²SCAN single point with band energies (13 atoms, 256 k-points, bands at 46 k-points): 45 s on 4 vCPUs (Intel Xeon).", "r²SCAN single point with band energies, 9 runs (13 atoms, 256 k-points): from 20 s (bands at 120 k-points) to 43 s (bands at 882 k-points) on 16 vCPUs (Intel Xeon), summing to 5.0 min.", "BoltzTraP2, band interpolation and Boltzmann transport, 5 runs (13 atoms, 6 bands): from 7 s (714 irreducible k-points) to 28 s (1,765 irreducible k-points) on 4 vCPUs (AMD EPYC), summing to 61 s.", "Together these used 87 vCPU-minutes."]}}